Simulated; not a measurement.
{"formula": "Ag3Au8In", "space_group": "P2/m", "property": "optical response and colour of a metal", "method": {"name": "r²SCAN", "program": "dft", "known_error": "In our tests on 21 metals, its reflectance near 633 nm missed the measured one by 4 percentage points in the median, but by 19 to 28 in copper, TiN and AuAl₂, and in an earlier test by 38 in VN."}, "notes": ["The spectrum is that of independent particles, without local fields or spin–orbit coupling. The free electrons' damping isn't calculated, but taken as 0.1 eV. The transitions between bands are smeared by 0.1 eV, and their lifetimes, which would smooth peaks and dips, are left out.", "A reflectance is a flat surface's at normal incidence, and the colour is that of its mirror reflection in daylight. They and ε are means over polarisations. The film is free-standing and has that mean ε, and the sunlight is AM1.5G. The sphere is far smaller than the wavelength, and a value for a range is a mean over photon energy.", "r²SCAN puts the filled d bands of Ag and Au too high, so any transitions from them begin too low, in a true metal by some tenths of an eV.", "The lowest plasmon is taken as the first energy at which ε₁ rises through zero with an ε₂ under 2, or under 5 if that zero is sharp."], "values": {"unscreened_plasma_energy_of_free_electrons_eV": 7.52, "least_unscreened_plasma_energy_over_polarisations_eV": 7.08, "polarisation_of_plasmon_and_onset": "in the direction in which the crystal conducts best", "lowest_plasmon_eV": null, "interband_onset_eV": null, "reflectance_percent": {"450 nm": 48, "550 nm": 74, "633 nm": 86, "650 nm": 87}, "permittivity_at_633_nm": {"ε1": -14, "ε2": 4.7}, "interband_ε2": {"0.5 eV": 84, "0.75 eV": 33, "1 eV": 15, "1.25 eV": 8.3, "1.5 eV": 6.0, "2 eV": 3.8, "3 eV": 7.6, "5 eV": 4.3}, "plasmonic_quality_−ε1/ε2_at_633_nm": 3.1, "colour_CIELAB": {"L*": 88, "a*": 4, "b*": 23, "C*": 23}, "sunlight_absorbed_by_an_opaque_piece_percent": 19, "daylight_through_a_10_nm_film_percent": 52, "width_of_hyperbolic_range_eV": 0.0, "absorption_of_a_small_sphere_in_water_um2_per_um3": {"400 to 700 nm": 30, "700 to 1350 nm": 1.3}, "mean_interband_ε2_from_800_to_2500_nm": 23}, "structure": {"cell": {"a": 5.081, "b": 5.874, "c": 7.133, "beta": 90.28}, "sites": [["Ag", "1a", 0, 0, 0], ["Ag", "2m", 0.3351, 0, 0.3327], ["Au", "2j", 0.5, 0.2474, 0], ["Au", "2n", 0.3323, 0.5, 0.3353], ["Au", "4o", 0.1662, 0.2467, 0.6662], ["In", "1b", 0, 0.5, 0]], "relaxed_in": "r²SCAN", "starting_structure": "a calculated one from the Alexandria database"}, "ground_state": {"method": "r²SCAN", "program": "dft", "energy_above_hull_meV_per_atom": 13, "magnetic_order": "none"}, "notes_on_the_results": {"notes": ["The free electrons' plasma energy is 7.52 eV (8.1 at 39° from a, 7.3 along b and 7.1 at 39° from c). The plasmon is given for light polarised in the direction in which the crystal conducts best. That polarisation's ε₁ first rises through zero at 5.58 eV, but with an ε₂ of 4.0 that is too damped to count as a plasmon. With such a loss a zero counts only if its width is under a fifth of its energy, and this one's width is more than that energy. That polarisation has no plasmon up to 22 eV.", "Up to 8 eV, the mean ε₂ of the transitions between bands has a local peak of 7.7 at 3.0 eV. For light polarised in the direction in which the crystal conducts best, the ε₂ of the transitions between bands is already over 1 at 0.3 eV, the lowest energy that is looked at, so no onset is given.", "Between 0.5 and 5 eV, a small sphere of it in water absorbs with its most prominent peak at 2.44 eV, where its cross-section for each volume is 47 μm² per μm³ and ε is −4.2 + 5.1i for the polarisation that absorbs most. By 5 eV that cross-section has risen further, to 82. The sphere's plasmon needs ε₁ near −3.5 and a small ε₂.", "From 5.41 eV to 5.64 eV, ε₁ is negative for one polarisation and positive for another. But to count as hyperbolic it has to be larger in size than ε₂ in both, and no such range is 0.05 eV wide. Within that stretch it comes nearest at 5.53 eV, where ε is −0.13 + 4.0i along b and 0.13 + 4.0i at 24° from a."]}, "run_times": {"this_property": ["r²SCAN single point with independent-particle optics (12 atoms, 280 k-points, 140-point k-mesh for the optics, 176 bands, k·p interpolation between the k-points): 60 s on 16 vCPUs (AMD EPYC)."]}}